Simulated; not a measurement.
{"material": "amorphous SiO₂/largely crystalline HfO₂ with an oxide layer of 50% B and 50% Ca, at 10.9×10¹⁴ cations/cm²", "family": "thinner and thicker dipole layers between amorphous silica and largely crystalline hafnia", "design": {"dopant": "B", "codopant": "Ca", "share": 50, "cations": 12}, "added_cations_1e14_per_cm2": {"B": 5.44, "Ca": 5.44}, "method": "Learned potentials made this structure. NEP89 quenched the two films, and PET-MAD relaxed them, and then, with every mass set to 25 u, melted the middle of the stack at 5000 K, held it at 3200 K for 4.5 ps, cooled it to 1400 K in 9 ps and then to 100 K, and relaxed it. r²SCAN at 500 eV (PAW, Γ point, dipole correction) then relaxed it for up to 12 steps, towards 0.12 eV/Å. Atoms tagged 0 stayed where the potentials put them, and those tagged 2 moved as one body. The undoped stacks' and crystalline oxides' values were calculated beforehand in the DFT code, with the same PAW files. A threshold shift is the vacuum step of a blank, which is the same stack with a layer of HfO₂, less this stack's. The blank's layer has as many cations as this one. What HSE06 adds to the blank is taken from a blank with eight. No cell was tested for whether bonds still join the silica to the hafnia.", "check_against_measurements": "At this dose the method failed its check. With La, Al and Y, mean shifts from the blank were 0.37 V off, where predicting no shift gives 0.29, though the three came out in the measured order. From the stack with no layer, which wasn't the check's zero, they were 0.20 V off. The measured values were interpolated or scaled from other doses, and the other elements and quantities are unchecked at this one. No measured shift was compared for B. No measured shift was compared for Ca.", "limits": "There is no silicon channel, gate metal or fixed charge, and the layer was put at the interface by hand. The potentials have no explicit long-range electrostatics. PET-MAD's energies favour large dipoles more than r²SCAN's do, so it probably exaggerates differences between layers. The slab's free faces can set its gap. The melt's height is fixed by an assumed volume for each oxide, which the added thickness mostly repeats.", "note": "This is one small glass. Its step scatters from glass to glass by 0.6 to 1.2 V, depending on the layer, so only the mean of many is a prediction. A state's shares are as the DFT code divides it among the atoms, and another division would give other shares.", "zero_of_the_shifts": "The blank only adds HfO₂ to HfO₂, which should shift nothing, yet its vacuum step lies 0.41 ± 0.05 V from that of the stack with no layer, for an unknown cause. So the zero of these shifts is unsure by about that much, and those from the blank were mostly more negative than the measured ones.", "threshold_shift_of_all_cells_V": {"mean": -0.853, "standard_error": 0.074, "cells": 128, "mean_from_the_stack_with_no_layer": -0.443}, "r2SCAN": {"vacuum_step_hafnia_less_silica_eV": -0.854, "slab_gap_eV": 4.19, "highest_filled_state_shares": {"O": 0.93, "Si": 0.01, "Hf": 0.02, "Ca": 0.03, "B": 0.01}, "lowest_empty_state_shares": {"O": 0.4, "Si": 0.0, "Hf": 0.6, "Ca": 0.0, "B": 0.0}, "threshold_shift_V": -0.584, "largest_force_left_eV_per_angstrom": 0.09, "dopants": {"B": {"effective_coordination_number": 3.06, "oxygen_bond_angstrom": 1.386, "share_of_its_oxygens_on_Si": 0.29, "share_of_its_oxygens_on_Hf": 0.41}, "Ca": {"effective_coordination_number": 4.97, "oxygen_bond_angstrom": 2.36, "share_of_its_oxygens_on_Si": 0.38, "share_of_its_oxygens_on_Hf": 0.42}}, "Si_O_Si_bridges": 43, "oxygens_on_one_Si": 10, "O_O_bonds": 0}, "structure_from_the_learned_potentials": {"cell_angstrom": [10.5, 10.5, 30.0], "elements": "O Si Si O O Si Si O O Si O O O O O O Si Si O O O O O Si O O O O O Si O O Si Si Si O O O O O Si O Si O O Si O Si O O O O O O Si Si Si O Si O Si O O O O O Si Si Si O O O O O Hf O O O O O Hf O Hf O Hf O O O O Hf O O O O O Hf O Hf Hf O Hf O O Hf Hf O O O O Hf O O Hf O O Hf Hf O Hf Hf O Hf Hf O O O Hf O O O O Hf O Hf O O Hf Hf O O O O O O Ca Ca O O O B Ca B O B O O B O Ca O O O O O O Ca Ca B O B O", "tags": "100010010110110111110011000011111010011100101100100110011100101100100111222212212121221211222221122221211212112212211212111111212112211222111111111111111111111111111111111", "positions_angstrom": [[1.994, 2.589, 13.505], [0.858, 0.258, 6.692], [0.683, 7.931, 6.344], [0.767, 7.976, 7.975], [7.422, 3.632, 13.449], [5.648, 7.048, 6.599], [1.409, 3.101, 6.758], [4.221, 2.149, 12.933], [6.904, 7.275, 5.547], [0.915, 3.495, 12.663], [10.144, 9.791, 12.519], [8.52, 2.298, 8.22], [1.225, 3.26, 11.057], [5.296, 0.323, 11.623], [2.857, 6.079, 8.064], [9.88, 3.015, 12.924], [0.42, 8.906, 13.699], [3.859, 1.073, 11.718], [8.874, 7.766, 11.292], [2.059, 8.936, 10.189], [10.346, 3.455, 6.499], [1.143, 9.414, 5.81], [2.84, 10.448, 12.215], [9.237, 9.376, 11.273], [4.306, 6.373, 5.943], [8.108, 4.556, 6.998], [7.948, 8.412, 7.631], [8.141, 2.042, 5.747], [7.905, 10.287, 11.378], [7.603, 2.59, 9.528], [8.69, 5.252, 11.824], [1.818, 6.179, 10.47], [4.854, 6.808, 11.486], [8.178, 8.204, 6.011], [6.519, 0.092, 10.628], [1.36, 10.481, 8.215], [1.685, 6.778, 5.817], [3.234, 1.714, 10.367], [6.292, 9.344, 9.622], [1.678, 8.234, 12.744], [8.206, 0.493, 6.3], [6.148, 6.028, 7.747], [8.55, 3.659, 12.285], [6.993, 0.261, 7.395], [4.227, 5.688, 12.508], [2.687, 8.922, 11.694], [1.627, 2.932, 8.344], [8.802, 3.104, 6.824], [10.013, 9.527, 9.854], [5.395, 8.51, 7.328], [6.852, 3.969, 9.25], [8.318, 2.771, 10.965], [4.476, 6.441, 9.99], [9.749, 0.4, 6.815], [2.838, 5.842, 6.47], [2.317, 2.986, 9.852], [7.949, 6.471, 10.978], [6.481, 6.779, 11.557], [6.639, 9.308, 8.064], [1.596, 1.596, 6.124], [6.938, 4.478, 14.784], [2.412, 4.269, 6.185], [4.155, 8.226, 11.823], [6.551, 1.416, 9.728], [9.667, 7.594, 5.821], [8.064, 9.692, 5.306], [3.05, 5.746, 9.612], [0.899, 9.18, 9.066], [7.376, 5.182, 8.316], [8.157, 6.122, 9.405], [0.955, 4.95, 13.305], [3.398, 4.158, 9.771], [4.632, 6.536, 22.883], [4.302, 8.285, 24.694], [3.154, 10.036, 24.268], [7.111, 4.786, 24.648], [6.06, 4.8, 21.081], [9.555, 8.289, 24.691], [7.154, 10.039, 22.688], [1.026, 10.089, 18.984], [0.49, 1.286, 23.162], [0.973, 6.509, 19.033], [5.746, 4.785, 23.169], [1.864, 6.518, 16.595], [3.156, 3.035, 24.266], [1.859, 4.791, 24.644], [0.989, 9.711, 14.912], [7.16, 6.53, 22.686], [8.892, 2.944, 19.009], [7.494, 9.98, 20.56], [4.63, 3.036, 22.875], [4.628, 10.038, 22.883], [9.881, 6.539, 22.878], [1.857, 1.286, 24.634], [9.554, 4.791, 24.694], [2.32, 10.074, 20.522], [3.332, 4.804, 20.931], [8.41, 6.536, 24.271], [5.745, 1.288, 23.173], [9.552, 1.282, 24.69], [8.408, 3.037, 24.276], [8.837, 6.543, 18.995], [1.904, 3.04, 22.682], [2.183, 3.098, 20.582], [4.839, 4.83, 19.439], [7.16, 3.036, 22.69], [3.936, 10.056, 18.97], [9.88, 3.04, 22.886], [0.806, 1.284, 21.049], [10.08, 1.288, 19.468], [9.874, 10.036, 22.873], [7.113, 8.286, 24.64], [10.028, 4.705, 19.262], [1.904, 10.033, 22.681], [1.909, 6.535, 22.682], [7.463, 2.998, 20.552], [7.517, 6.52, 20.61], [4.299, 1.29, 24.694], [4.789, 8.161, 19.291], [3.156, 6.535, 24.269], [3.32, 8.302, 20.757], [4.742, 1.539, 19.08], [2.23, 6.538, 20.612], [8.598, 8.284, 20.816], [0.758, 4.786, 20.972], [0.796, 8.28, 20.975], [0.495, 4.79, 23.167], [6.17, 6.466, 19.101], [1.861, 8.288, 24.638], [8.593, 1.255, 20.885], [3.621, 6.465, 19.071], [8.408, 10.035, 24.27], [7.11, 1.29, 24.649], [10.086, 8.322, 19.284], [6.022, 8.324, 21.01], [4.301, 4.782, 24.689], [0.494, 8.29, 23.163], [5.742, 8.287, 23.17], [3.515, 3.256, 19.0], [6.029, 1.131, 20.749], [3.321, 1.366, 20.639], [0.879, 2.988, 19.021], [8.553, 4.744, 20.763], [5.704, 5.45, 14.315], [10.274, 5.822, 15.138], [2.607, 4.433, 17.042], [10.471, 7.764, 17.327], [10.049, 7.584, 13.937], [8.007, 5.38, 15.529], [0.754, 6.53, 17.47], [7.198, 6.855, 17.127], [5.197, 3.508, 16.637], [6.637, 9.21, 18.729], [3.296, 2.965, 13.542], [0.082, 5.178, 17.325], [6.076, 3.149, 19.118], [6.534, 10.002, 17.612], [4.806, 7.926, 17.161], [2.096, 8.854, 16.534], [4.973, 4.724, 17.205], [3.745, 4.089, 14.203], [4.348, 2.438, 16.779], [8.999, 10.092, 19.026], [6.502, 9.366, 16.343], [4.211, 9.683, 15.628], [5.448, 1.043, 15.406], [0.376, 6.528, 11.944], [5.066, 8.945, 16.32], [6.264, 3.29, 15.718], [4.567, 5.091, 13.665], [6.225, 0.795, 17.688]]}, "structure_after_r2SCAN": {"cell_angstrom": [10.5, 10.5, 30.0], "elements": "O Si Si O O Si Si O O Si O O O O O O Si Si O O O O O Si O O O O O Si O O Si Si Si O O O O O Si O Si O O Si O Si O O O O O O Si Si Si O Si O Si O O O O O Si Si Si O O O O O Hf O O O O O Hf O Hf O Hf O O O O Hf O O O O O Hf O Hf Hf O Hf O O Hf Hf O O O O Hf O O Hf O O Hf Hf O Hf Hf O Hf Hf O O O Hf O O O O Hf O Hf O O Hf Hf O O O O O O Ca Ca O O O B Ca B O B O O B O Ca O O O O O O Ca Ca B O B O", "tags": "100010010110110111110011000011111010011100101100100110011100101100100111222212212121221211222221122221211212112212211212111111212112211222111111111111111111111111111111111", "positions_angstrom": [[2.022, 2.48, 13.57], [0.858, 0.258, 6.692], [0.683, 7.931, 6.344], [0.767, 7.976, 7.975], [7.416, 3.418, 13.154], [5.648, 7.048, 6.599], [1.409, 3.101, 6.758], [4.188, 2.195, 12.695], [6.904, 7.275, 5.547], [1.012, 3.383, 12.638], [10.153, 9.683, 12.617], [8.52, 2.298, 8.22], [1.358, 3.105, 11.053], [5.327, 0.251, 11.639], [2.857, 6.079, 8.064], [9.958, 2.974, 12.9], [0.472, 8.737, 13.734], [3.883, 1.01, 11.603], [8.932, 7.725, 11.279], [2.068, 8.876, 10.16], [10.346, 3.455, 6.499], [1.143, 9.414, 5.81], [2.87, 10.396, 12.145], [9.284, 9.332, 11.325], [4.306, 6.373, 5.943], [8.108, 4.556, 6.998], [7.948, 8.412, 7.631], [8.141, 2.042, 5.747], [7.937, 10.232, 11.442], [7.631, 2.598, 9.517], [8.771, 5.207, 11.786], [1.958, 6.106, 10.496], [4.909, 6.73, 11.512], [8.178, 8.204, 6.011], [6.574, 0.065, 10.66], [1.36, 10.481, 8.215], [1.685, 6.778, 5.817], [3.309, 1.582, 10.197], [6.341, 9.344, 9.628], [1.721, 8.166, 12.716], [8.206, 0.493, 6.3], [6.148, 6.028, 7.747], [8.665, 3.592, 12.168], [6.993, 0.261, 7.395], [4.332, 5.658, 12.603], [2.715, 8.852, 11.658], [1.627, 2.932, 8.344], [8.802, 3.104, 6.824], [10.046, 9.547, 9.903], [5.395, 8.51, 7.328], [6.852, 3.969, 9.25], [8.572, 2.762, 10.804], [4.584, 6.306, 10.013], [9.749, 0.4, 6.815], [2.838, 5.842, 6.47], [2.396, 2.896, 9.797], [7.998, 6.436, 10.984], [6.543, 6.749, 11.588], [6.639, 9.308, 8.064], [1.596, 1.596, 6.124], [7.052, 4.051, 14.625], [2.412, 4.269, 6.185], [4.183, 8.154, 11.768], [6.603, 1.426, 9.819], [9.667, 7.594, 5.821], [8.064, 9.692, 5.306], [3.146, 5.666, 9.59], [0.899, 9.18, 9.066], [7.376, 5.182, 8.316], [8.172, 6.109, 9.4], [1.106, 4.861, 13.191], [3.472, 4.071, 9.697], [4.964, 5.799, 22.599], [4.634, 7.548, 24.41], [3.486, 9.299, 23.984], [7.443, 4.049, 24.363], [6.383, 4.069, 20.789], [9.888, 7.552, 24.407], [7.486, 9.302, 22.404], [1.339, 9.312, 18.674], [0.822, 0.549, 22.877], [1.267, 5.879, 18.762], [6.079, 4.048, 22.885], [2.191, 5.997, 16.395], [3.489, 2.298, 23.981], [2.191, 4.054, 24.36], [1.054, 9.454, 14.995], [7.492, 5.793, 22.402], [9.181, 2.227, 18.71], [7.807, 9.255, 20.282], [4.962, 2.299, 22.591], [4.96, 9.302, 22.599], [10.213, 5.802, 22.594], [2.19, 0.549, 24.35], [9.887, 4.054, 24.41], [2.621, 9.336, 20.245], [3.639, 4.065, 20.65], [8.742, 5.799, 23.987], [6.077, 0.551, 22.888], [9.885, 0.545, 24.405], [8.74, 2.3, 23.992], [9.13, 5.809, 18.725], [2.236, 2.303, 22.397], [2.486, 2.36, 20.292], [5.122, 4.092, 19.152], [7.492, 2.299, 22.406], [4.214, 9.325, 18.699], [10.212, 2.303, 22.602], [1.113, 0.53, 20.743], [10.371, 0.566, 19.166], [10.206, 9.299, 22.589], [7.446, 7.549, 24.356], [10.333, 3.967, 18.968], [2.236, 9.296, 22.396], [2.241, 5.798, 22.397], [7.771, 2.281, 20.262], [7.815, 5.776, 20.328], [4.631, 0.553, 24.409], [5.077, 7.429, 19.032], [3.489, 5.798, 23.985], [3.63, 7.575, 20.502], [5.034, 0.808, 18.85], [2.54, 5.811, 20.339], [8.904, 7.558, 20.531], [1.074, 4.075, 20.661], [1.107, 7.566, 20.71], [0.827, 4.053, 22.882], [6.458, 5.748, 18.826], [2.193, 7.551, 24.354], [8.908, 0.537, 20.592], [3.913, 5.744, 18.81], [8.74, 9.298, 23.986], [7.443, 0.553, 24.364], [10.375, 7.6, 19.032], [6.338, 7.6, 20.721], [4.633, 4.045, 24.404], [0.826, 7.552, 22.879], [6.075, 7.55, 22.885], [3.81, 2.495, 18.727], [6.343, 0.39, 20.472], [3.629, 0.627, 20.398], [1.165, 2.258, 18.744], [8.878, 4.008, 20.479], [5.856, 5.139, 14.332], [10.413, 5.552, 15.049], [2.839, 3.851, 16.676], [10.67, 7.043, 17.035], [10.13, 7.383, 13.888], [8.207, 4.846, 15.366], [1.082, 5.885, 17.246], [7.479, 6.35, 16.925], [5.388, 2.831, 16.339], [6.938, 8.49, 18.423], [3.324, 2.882, 13.486], [0.477, 4.496, 17.052], [6.367, 2.411, 18.844], [6.802, 9.304, 17.327], [5.097, 7.232, 16.899], [2.303, 8.367, 16.421], [5.177, 4.009, 16.976], [3.792, 3.967, 14.191], [4.575, 1.743, 16.416], [9.292, 9.368, 18.741], [6.744, 8.698, 16.044], [4.44, 8.995, 15.378], [5.747, 0.343, 15.171], [0.442, 6.443, 11.887], [5.305, 8.248, 16.046], [6.44, 2.725, 15.385], [4.676, 4.943, 13.697], [6.483, 0.095, 17.418]]}, "run_times": ["melt and quench of 2 cells with the learned potential PET-MAD, 64 runs (171 atoms): 2,069 to 6,524 s each on 4 vCPUs (AMD EPYC, Intel Xeon).", "r²SCAN relaxation, 128 runs (171 atoms): 123 to 849 s each on 16 vCPUs (AMD EPYC, Intel Xeon).", "HSE06 single point, 4 runs (171 atoms): 473 to 707 s each on 16 vCPUs (AMD EPYC)."]}